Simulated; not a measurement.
{"formula": "MnTe2", "space_group": "Pa-3", "property": "relaxed structure and ground state", "method": {"name": "LAK", "program": "VASP 6.6.1", "in_general": "The crystal is relaxed with density functional theory in VASP, a plane-wave PAW code, using LAK, a meta-GGA functional, with spin. DFT starts from a learned potential's guess (PET-MAD or PET-OMat) where that lies near the starting structure, and from the starting structure too where the guess goes far. A few collinear magnetic orders are tried wherever a moment survives, and the relaxation keeps the starting symmetry unless such an order lowers it. All this is at 0 K, for perfectly ordered crystals, without zero-point energy, spin–orbit coupling, a Hubbard U or long-range dispersion forces. VASP gives the energies, forces and stresses, and our own optimiser moves the atoms and the cell, with the stress corrected for the finite cutoff.", "caveats": ["Spin–orbit coupling, which is left out, may narrow or close this gap. In our tests on 257 tellurides, pooled over methods from PBE and r²SCAN to hybrids and G₀W₀, it took 0.2 eV off the gap in the median, and up to 0.6."]}, "values": {"volume_Å3_per_atom": 30.23, "density_g_per_cm3": 5.68, "formation_energy_eV_per_atom": -0.387, "band_gap_eV": 0.47, "least_direct_gap_eV": 0.58, "magnetic_order": "antiferromagnetic", "net_spin_moment_μB_per_formula_unit": 0.0, "largest_atomic_spin_moment_μB": 4.49}, "structure": {"cell": {"a": 7.132}, "sites": [["Mn", "4a", 0, 0, 0], ["Te", "8c", 0.3869, 0.3869, 0.3869]], "relaxed_in": "LAK", "starting_structure": "a measured one from the Crystallography Open Database", "before_relaxation": {"space_group": "Pa-3", "cell": {"a": 6.943}, "sites": [["Mn", "4a", 0, 0, 0], ["Te", "8c", 0.386, 0.386, 0.386]]}}, "measured": ["Measured at an unlisted temperature: a = 6.943 Å (Elliott, Journal of the American Chemical Society, 1937; COD 1011352). Cells that old were often given in kX units, and so may be 0.2% too short. The relaxed volume is 8.4% larger. In the measured cell, the relaxed fractional coordinates put every atom within 0.02 Å of its measured place."], "notes_on_the_results": {"notes": ["Relaxed MnTe₂: space group Pa-3, 12 atoms in the primitive cell, 30.23 Å³ per atom, 5.68 g/cm³", "Neighbours: Mn has 6 Te at 2.99 Å [MnTe₆ octahedron, angles 86 to 94°]. Te has 1 Te at 2.79 Å and 3 Mn at 2.99 Å.", "DFT ends in this structure both from the starting structure and from a learned potential's guess.", "Formation energy: −0.387 eV per atom, from antiferromagnetic δ-Mn (space group Im-3m, not its usual form) and trigonal Te (space group P3_121).", "Magnetism: antiferromagnetic, with no net moment. Spins are opposed in 2/3 of the Mn–Mn pairs at 5.04 Å and in none at 7.13 Å. The spins form alternating (100) layers, 3.6 Å apart. The moments within atomic spheres, whose radii are about 0.4 of each atom's shortest bond and so grow with it, are Mn ±4.49 μB.", "This is the lowest state found from seven collinear starts. On the structure relaxed from parallel spins, rougher runs with fewer k-points give the states these energies in meV per Mn, by the share of Mn–Mn pairs that are opposed: this order (2/3 at 5.07 Å and none at 7.17 Å), −66; 2/3 at 5.07 Å and 1/3 at 7.17 Å, −66; half at 5.07 Å and all at 7.17 Å, −53; half at 5.07 Å and 2/3 at 7.17 Å, −51; parallel, 0. With each relaxed and with the full k-points, this state lies 71 meV per Mn below parallel spins. In the rougher runs, another order has nearly this one's energy, and a gap in LAK that is about 0.5 eV wider. The list leaves out further states, from −50 up.", "This order strains the crystal by up to 0.3%, which is averaged out in the structure above. Before that averaging, Mn has 6 Te (2 at 2.97 and 4 at 2.99 Å).", "Band gap (LAK): 0.47 eV, indirect, from X to R. The least direct gap is 0.58 eV, at X. Spin–orbit coupling, which is left out, may narrow or close this gap. In our tests on 257 tellurides, pooled over methods from PBE and r²SCAN to hybrids and G₀W₀, it took 0.2 eV off the gap in the median, and up to 0.6."]}, "run_times": {"this_calculation": ["VASP, LAK single point, 6 runs (12 atoms, spin-polarised): from 3.7 min (3×3×3 k-mesh, light settings) to 12 min (54 k-points) on 4 vCPUs, summing to 43 min.", "VASP, LAK single point, 8 runs (spin-polarised): from 4.7 min (12 atoms, 54 k-points) to 13 min (24 atoms, 16 k-points, light settings) on 16 vCPUs, summing to 61 min.", "The learned potential PET-OMat, finite-difference Hessian to precondition DFT's relaxation, 4 runs (12 atoms): 7 to 10 s each on 4 vCPUs (AMD EPYC), summing to 37 s.", "VASP, LAK relaxation, 4 runs (12 atoms, spin-polarised): from 6.1 min (3×3×3 k-mesh, 4 steps) to 35 min (5×5×5 k-mesh, 11 steps) on 16 vCPUs, summing to 63 min.", "VASP, LAK single point with band energies (12 atoms, 54 k-points, bands at 187 k-points, spin-polarised): 41 min on 16 vCPUs (AMD EPYC).", "Together these used 47 vCPU-hours."]}}